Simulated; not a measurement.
{"formula": "Y2ZnSe4", "space_group": "Fd-3m", "property": "point defect", "of": {"defect": "Y on Zn's site"}, "method": {"name": "r²SCAN+rVV10 supercell at one k-point, searched from several starting structures in PBEsol, corrected for its size, and set against HSE06's band edges", "program": "VASP 6.6.1, with our DFT code for the band edges and the permittivity, and pydefect 0.10.1 for the correction"}, "notes": ["Charges from +1 to −1 were calculated, in a supercell of 56 atoms whose images lie 11.4 Å apart. There, at one mean-value k-point, away from Γ, VASP relaxed ten defect structures with PBEsol, and then, with r²SCAN+rVV10, the best at each charge that the defect held. A relaxation stops, often at its first step in the second functional, once it is predicted to gain under 4 meV more in the first or 8 meV in the second, and that gain is counted. One that runs out of steps may have up to 50 meV left. The size correction (after Kumagai and Oba) uses a static permittivity of 14.6.", "Only the nearest neighbours are listed, so longer bonds may be left out.", "The remaining notes are on the crystal's structure and ground state.", "A real form can lie above another if it is made at high pressure or temperature. DFT can also misrank two forms, as r²SCAN puts rutile above anatase, and hcp Co above bcc."], "caution": "Some of these results are doubtful; see the notes after them.", "structure": {"origin_choice": 2, "cell": {"a": 11.412}, "sites": [["Y", "16c", 0, 0, 0], ["Zn", "8b", 0.375, 0.375, 0.375], ["Se", "32e", 0.2492, 0.2492, 0.2492]], "relaxed_in": "r²SCAN+rVV10", "starting_structure": "a calculated one from the Materials Project"}, "values": {"host_band_gap_eV": 1.06, "stable_charges": [1, 0], "transition_levels": [{"charges": "+1/0", "above_valence_band_eV": 1.04, "below_conduction_band_eV": 0.01, "kind": "shallow donor"}], "formation_energy_with_fermi_level_at_valence_band_top_eV": {"+1": -0.95, "0": 0.09}, "formation_energy_with_fermi_level_in_mid_gap_eV": -0.42, "growth_for_these_energies": {"favours_the_defect": "most", "chemical_potentials_from_elements_at_0_K_eV": {"Y": -2.99, "Zn": 0.0}, "in_equilibrium_with": ["the phases into which the crystal would decompose, in its place", "elemental Zn", "solid Y₂Se₃ from the Materials Project", "solid ZnSe from the Materials Project"]}, "opposite_growth": {"chemical_potentials_from_elements_at_0_K_eV": {"Y": -5.13, "Zn": -1.42}, "in_equilibrium_with": ["the phases into which the crystal would decompose, in its place", "solid Y₂Se₃ from the Materials Project", "solid ZnSe from the Materials Project", "solid Y₈Se₁₅ (structure by analogy)"], "adds_to_formation_energy_eV": 0.71}}, "ground_state": {"method": "r²SCAN+rVV10", "program": "our DFT code", "energy_above_hull_meV_per_atom": 47, "magnetic_order": "none"}, "notes_on_the_results": {"notes": ["Aligned by the mean electrostatic potential, HSE06's valence-band top lies 0.28 eV below r²SCAN+rVV10's, and its conduction-band bottom 0.16 eV above r²SCAN+rVV10's, whose gap is 0.62 eV with the supercell's settings. Unless it is said below, a deep level stays put while those edges move, so its depth changes by that edge's shift.", "The level (+1/0) is shallow: no deeper state of its electron was found by a search that began in PBEsol, and a hydrogen-like model with a calculated band mass of 0.22 free-electron masses binds it by roughly 0.014 eV.", "At a charge of +1, it has 4 Se at 2.67 Å, where Zn had 4 Se at 2.49 Å.", "These energies put the crystal 47 meV per atom above its competing phases of other formulas, so it is taken as level with them, which narrows the chemical potentials' range or fixes them.", "At a charge of −1 the extra electrons spread widely from each of the search's usual starting structures that settled in PBEsol, whose conduction band lies too low. So four distorted starting structures were relaxed again at a k-point where that band lies 0.90 eV higher. None gave a settled structure with those electrons localised in the gap. A DX centre isn't ruled out.", "With the Fermi level less than 0.95 eV above the valence-band top its energy is below zero, so it would form until it had pushed the Fermi level back.", "The remaining notes are on the crystal's structure and ground state.", "Another structure of this formula, one built by analogy with a form of Y₂ZnS₄, in space group Pnma, lies 24 meV per atom below the crystal.", "At its size, the gap in r²SCAN+rVV10 is typically 20 to 40% too narrow, by our tests, and can be under half the real one."], "on_the_method": {"known_error": "This sort of defect wasn't checked systematically, but donors' levels deeper than 0.1 eV were 0.4 eV from measured ones on average, and anion vacancies' 0.6 eV; formation energies were 0.5 eV off for Schottky and Frenkel pairs, nearly all in halides, and a like calculation of neutral oxygen vacancies was 0.8 eV off."}}, "run_times": {"this_property": ["Our DFT code, r²SCAN single point, 2 runs (14 atoms): 7 s (3×3×3 k-mesh) and 12 s (5×5×5 k-mesh) on 4 vCPUs (AMD EPYC).", "Our DFT code, r²SCAN single point with band energies, 2 runs (14 atoms, 4×4×4 k-mesh): 11 s (bands at 2 k-points) and 21 s (bands at 32 k-points) on 4 vCPUs (AMD EPYC).", "Our DFT code, HSE06 single point (14 atoms, 4×4×4 k-mesh): 40 s on 16 vCPUs (Intel Xeon).", "Our DFT code, r²SCAN single point with band energies (14 atoms, 4×4×4 k-mesh, bands at 4 k-points): 13 s on 4 vCPUs (Intel Xeon).", "Our DFT code, r²SCAN DFPT Γ-point phonons, permittivity and Born charges with their ground state (14 atoms, 5×5×5 k-mesh, 7×7×7 k-mesh for the density and further k-points of its own for the field's response): 74 s on 16 vCPUs (AMD EPYC).", "pydefect, finite-size charge corrections, 9 runs: 2 to 3 s each on 4 vCPUs (Intel Xeon), summing to 20 s.", "Its runs, timed or not, include those on the perfect crystal, and any on an element, but not those behind its hull of competing phases."]}}